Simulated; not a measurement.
{"formula": "LaTaO4", "space_group": "Cmc2_1", "property": "point defect", "of": {"defect": "Ta on La's site"}, "method": {"name": "r²SCAN supercell at one k-point, searched from several starting structures in PBEsol, relaxed in VASP, given its energies by single points in our DFT code, corrected for its size, and set against HSE06's band edges, with VASP's changes of energy in a larger supercell of 120 atoms", "program": "VASP 6.6.1 for the supercells' structures, with our DFT code for their energies, our DFT code for the band edges and the permittivity, and pydefect 0.10.1 for the correction", "known_error": "This sort of defect wasn't checked systematically, but donors' levels deeper than 0.1 eV were 0.4 eV from measured ones on average, and anion vacancies' 0.6 eV; formation energies were 0.5 eV off for Schottky and Frenkel pairs, nearly all in halides, and a like calculation of neutral oxygen vacancies was 0.8 eV off; those tests had no larger supercell. All those tests but the oxygen vacancies' had VASP's energies for the supercells, and not our DFT code's. The cells weren't relaxed again in our DFT code, which would usually change the energies only slightly. A capture's relaxation and emission peak are more sensitive to that."}, "notes": ["Charges from +2 to −2 were calculated, in a supercell of 60 atoms whose images lie 9.5 Å apart. There, at one mean-value k-point, away from Γ, VASP relaxed 28 defect structures with PBEsol, and then, with r²SCAN, the best at each charge that the defect held. A relaxation stops, often at its first step in the second functional, once it is predicted to gain under 4 meV more in the first or 8 meV in the second, and that gain is counted. One that runs out of steps may have up to 50 meV left. The size correction (after Kumagai and Oba) uses a static permittivity of 27 to 67 by axis.", "Places off the site weren't searched at a charge of +2, and so small an ion may lie lower at one. Only the nearest neighbours are listed, so longer bonds may be left out. In such a compound of Ta, HSE06's gap may be too wide as well as too narrow, and the levels' depths err with it. The edges' error also passes into the formation energies of charged states, and of those with a shallow or localised carrier.", "The remaining notes are on the crystal's structure and ground state.", "In a wide-gap oxide of Ti, V, Nb, Ta, Mo or W, the gap in r²SCAN is typically 0 to 15% below the measured edge of absorption, by our tests."], "caution": "Some of these results are doubtful; see the notes after them.", "values": {"host_band_gap_eV": 4.91, "stable_charges": null, "transition_levels": [{"charges": "+2/+1", "above_valence_band_eV": 4.38, "below_conduction_band_eV": 0.53, "kind": "electron localised at the defect"}, {"charges": "+1/0", "above_valence_band_eV": null, "below_conduction_band_eV": null}], "formation_energy_with_fermi_level_at_valence_band_top_eV": {"+2": -7.17, "+1": -2.79, "0": null}, "formation_energy_with_fermi_level_in_mid_gap_eV": -2.26, "growth_for_these_energies": {"favours_the_defect": "most", "chemical_potentials_from_elements_at_0_K_eV": {"Ta": 0.0, "La": -3.5}, "in_equilibrium_with": ["elemental Ta", "solid LaTa₃O₉ (structure by analogy)"]}, "opposite_growth": {"chemical_potentials_from_elements_at_0_K_eV": {"Ta": -8.84, "La": -7.86}, "in_equilibrium_with": ["O₂ gas at 1000 K and 1 bar", "solid La₃TaO₇ from the Materials Project"], "adds_to_formation_energy_eV": 4.49}, "unpaired_electrons": {"+2": 0, "+1": 1}, "capture_of_a_carrier": {"charge_before": 1, "captures": "hole", "zero_phonon_line_eV": 4.38, "relaxation_energy_eV": 0.87, "mean_phonon_energy_meV": 74, "huang_rhys_factor": 11.7, "classical_barrier_to_nonradiative_capture_eV": 3.55, "emission_peak_if_radiative_eV": 3.51, "emission_width_at_300_K_eV": 0.63}}, "structure": {"cell": {"a": 3.952, "b": 14.707, "c": 5.649}, "sites": [["La", "4a", 0, 0.1712, 0], ["Ta", "4a", 0, 0.4148, 0.0473], ["O", "4a", 0, 0.0865, 0.5801], ["O", "4a", 0, 0.301, 0.2536], ["O", "4a", 0, 0.3367, 0.7804], ["O", "4a", 0, 0.4692, 0.3901]], "relaxed_in": "r²SCAN", "starting_structure": "a measured one from the Crystallography Open Database"}, "ground_state": {"method": "r²SCAN", "program": "our DFT code", "energy_above_hull_meV_per_atom": 0, "magnetic_order": "none"}, "notes_on_the_results": {"notes": ["The perfect crystal gains by a distortion that a defect or a carrier set off in another calculation, so it is probably unstable at 0 K, and these numbers are for the undistorted form.", "Aligned by the mean electrostatic potential, HSE06's valence-band top lies 0.69 eV below r²SCAN's, and its conduction-band bottom 0.35 eV above r²SCAN's, whose gap is 3.87 eV with the supercell's settings. These values leave out spin–orbit coupling, which narrows the ground state's gap by 0.05 eV. Unless it is said below, a deep level stays put while those edges move, so its depth changes by that edge's shift.", "The formation energies and levels are from single points in our DFT code with r²SCAN, at the same k-point, on the structures that VASP relaxed: the perfect cell's and the defect's at charges of +2, 0, −1 and −2, and also as the trapped electron distorts it. The elements' energies are our DFT code's too, as the chemical potentials are. The structures, the spins, the orbitals that decide which states count, the changes in the larger supercell and the relaxation that follows a capture are VASP's. So are r²SCAN's own gap and band edges above, and the energy by which the perfect crystal traps a carrier, which therefore compares only roughly with the energies here.", "With r²SCAN, VASP also relaxed the states that are stable or nearly so in a larger supercell, of 120 atoms whose images lie 12.3 Å apart, and corrected them likewise. That changed their energies by −0.29 eV at +2, −0.13 eV at +1 with the electron trapped, −0.32 eV at 0 and −0.27 eV at −1. The results include those changes, while the structures, the relaxation that follows a capture and any other state's energy are the first cell's. Counting from the valence-band top, the first cell alone gave (+2/+1) at 4.23 eV; (+1/−1) unsettled at 4.81 eV. A still larger cell might move (+2/+1) and the formation energy by up to as much again, either way.", "At the level (+2/+1) the electron is localised on a single Ta (one with 6 O neighbours). Its energy is taken from the orbital that it fills, in the distorted cell with that orbital empty, since r²SCAN would spread it out, and moves with the conduction-band bottom from r²SCAN to HSE06. The level (+1/0) isn't given: a further electron may well be held like the one before it, but this method can't show how deeply.", "At a charge of +2, it has 6 O at 1.91 to 2.14 Å, where La had 7 O at 2.39 to 2.73 Å (of which 1 O is now 3.51 Å away), and lies 0.6 Å off the site. At a charge of −1, with one unpaired electron and 43% of the atoms' spin on one Ta, it has 6 O at 2.07 to 2.31 Å, where La had 7 O at 2.39 to 2.73 Å (of which 1 O is now 3.62 Å away), and lies 0.8 Å off the site. At a charge of +1 the defect has the localised electron. 73% of its orbital is on one Ta. The Ta's 6 bonds to O, of 1.91 to 2.14 Å, lengthen by between 0.01 and 0.16 Å.", "At a charge of +1 the defect can capture a hole from the valence-band top, which frees 4.38 eV. The atoms then move, by 2.4 amu^½ Å in mass-weighted distance, and give 0.87 eV to phonons, so the emission peaks at 3.51 eV. Of that relaxation, 0.38 eV is the correction for the cell's size, mostly for the ions' polarisation beyond it. The motion and its forces are only those within the cell. By the forces that set off that motion, the phonons' mean energy is 74 meV, and so the Huang–Rhys factor is 12. That makes the band 0.60 eV wide at half its height in the cold, and 0.63 eV at 300 K. The two states' parabolas cross 3.5 eV up, which is the classical barrier to capture without light. Any error in HSE06's gap passes into these energies. Stiff modes rule the phonons' mean energy, so the Huang–Rhys factor is a lower bound. The hole is taken from its band's edge, though by this method it first traps itself in this crystal, by 0.67 eV, which would lower the zero-phonon line by as much. In our tests in GaN, this method's emission peaks were 0.15 to 0.9 eV too low.", "At a charge of −2 at least one starting structure didn't settle, or rearranged the whole cell, and is left out. Where Ta has a partly filled d or f shell, its levels are less sure, since r²SCAN misplaces such a shell.", "These further numbers aren't settled. By r²SCAN's own states, at +2, 0, −1 and −2, without the trapped one, (+2/−1) lies 0.29 eV below the conduction-band bottom.", "Whether a charge more negative than 0 is stable isn't known, since that turns on an energy that this method can't give.", "These numbers aren't settled, and are only for information. The charges that came out stable are +2, +1 and −1. With the Fermi level at the valence-band top, the formation energy came out at 2.11 eV or less at a charge of 0 and 6.69 eV at −1. A bound isn't a run's energy, but that of the next charge with a weakly bound carrier added. Counted from the valence-band top, the runs put the level (+1/−1) at 4.74 eV.", "O₂ is taken as no richer than at 1000 K and 1 bar, and all else is at 0 K. With the Fermi level less than 3.58 eV above the valence-band top its energy is below zero, so it would form until it had pushed the Fermi level back.", "Another form of this crystal is 5 meV per atom lower, so this one may be unstable to a distortion that this supercell can't hold."]}, "run_times": {"this_property": ["Our DFT code, HSE06 single point with band energies (12 atoms, 36 k-points, bands at 6 k-points): 65 s on 16 vCPUs (AMD EPYC).", "Our DFT code, r²SCAN single point with band energies, 2 runs (12 atoms, 135 k-points): 10 s (bands at 4 k-points) and 17 s (bands at 15 k-points) on 4 vCPUs.", "Our DFT code, r²SCAN DFPT Γ-point phonons, permittivity and Born charges with their ground state (12 atoms, 48 k-points, further k-points of its own for the field's response): 23 s on 16 vCPUs (AMD EPYC).", "pydefect, finite-size charge corrections, 32 runs: 2 to 6 s each on 4 vCPUs, summing to 92 s.", "Our DFT code, r²SCAN single point, 6 runs (60 atoms, 1 k-point): from 17 s (charged cell) to 37 s (spin-polarised, charged cell) on 4 vCPUs (Intel Xeon), summing to 3.1 min.", "Its runs, timed or not, include those on the perfect crystal, and any on an element, but not those behind its hull of competing phases."]}}